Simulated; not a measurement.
{"formula": "Ca4MnF10", "space_group": "R-3m", "property": "lattice thermal conductivity", "of": {"temperature_K": 300}, "method": {"name": "the phonons' Boltzmann equation with three-phonon, four-phonon and isotope scattering but none by spins, and wave-like tunnelling between branches, on forces from r²SCAN+U", "program": "The DFT code, phono3py 4.13 and FourPhonon 1.3, with our own scripts for the force constants", "known_error": "In our tests near 300 K, some in PBEsol, crystals that were too anharmonic for this method or had imaginary modes came out at 0.3 to 4 times the measured value."}, "notes": ["The crystal is taken as perfectly ordered, and any mixing of its elements on one kind of site, as in a solid solution, would usually lower the conductivity, and greatly if their masses differ widely.", "An element's sites are numbered in the order in which the structure lists them.", "Wavevectors q are in the reciprocal axes of the conventional cell.", "The remaining notes are on the crystal's structure and ground state.", "In our tests on five chlorides and bromides, the gap in r²SCAN with a U was up to 1.5 eV too narrow. We have tested no fluoride, whose gap may be several eV too narrow.", "r²SCAN+U can choose the wrong magnetic order, or give one to a crystal that really has none."], "caution": "Some of these results are doubtful; see the notes after them.", "values": {"conductivity_W_per_m_K": null}, "structure": {"cell": {"a": 3.817, "c": 46.475}, "sites": [["Ca", "6c", 0, 0, 0.2007], ["Ca", "6c", 0, 0, 0.3978], ["Mn", "3a", 0, 0, 0], ["F", "6c", 0, 0, 0.0472], ["F", "6c", 0, 0, 0.1498], ["F", "6c", 0, 0, 0.2517], ["F", "6c", 0, 0, 0.3479], ["F", "6c", 0, 0, 0.4488]], "relaxed_in": "r²SCAN+U (U = 1.7 eV on Mn)", "starting_structure": "a calculated one from the Alexandria database"}, "ground_state": {"method": "r²SCAN+U", "program": "dft", "energy_above_hull_meV_per_atom": 11, "magnetic_order": "antiferromagnetic"}, "notes_on_the_results": {"notes": ["The conductivity isn't settled, since at 300 K the calculated widths of its phonons are on average 11.0% of their frequencies, and we trust this perturbation theory only up to 8%. The fitted force constants give no imaginary phonon.", "The solution itself came to 2.77 W/(m K), as a mean over directions. That and the figures below may be far off, and count as no values. In our tests, crystals that were too anharmonic mostly came out at 0.4 to 0.9 times their measured conductivities, but CuI at 4 times. The force constants were fitted to the forces in 44 randomly displaced supercells, with Born charges found by perturbation theory with PBEsol+U, on the crystal as relaxed in that, with a U of 3.9 eV on Mn.", "By direction, the solution came to 2.64 W/(m K) in the plane of a and b, and 3.03 along c.", "The forces are those of the antiferromagnetic state that was calculated, at 0 K. Its spins then have less symmetry than the crystal, so the fit averages the force constants over their domains, and misses the harmonic forces by 0.9%. Heat that the spins carry is left out, and so is their scattering of phonons. That scattering would lower the lattice's part, above all where the spins are disordered. In our test at 300 K, MnF₂, MnO and MnTe, and NiO and Fe₂O₃ with a U, came out at 0.7 to 1.4 times their measured conductivities, but Cr₂O₃ at 3.4 times.", "The heat capacity is 2.78 MJ/(m³ K). In displacements as large as classical thermal motion's, the cubic forces are 19% of the harmonic ones. The strongest bonds set that figure, which says little of a loosely held atom. Over all the modes, most of which carry little heat, the phonons' widths are on average 11.0% of their frequencies. Four-phonon collisions make 19% of the scattering of those that carry the heat.", "Half of the heat is carried by phonons below 111 cm⁻¹, and nine tenths below 301, in a spectrum that reaches 467. Half is carried by free paths of over 2.4 nm, in modes that hold 2.3% of the heat capacity. Half is carried by phonons that are faster than 3.0 km/s, and half by those that live longer than 0.88 ps. These medians follow whichever modes still carry the heat, so more scattering can raise them.", "By frequency, in steps of 50 cm⁻¹ from zero, the shares of the heat are 28, 19, 12, 8, 10, 13 and 7%, with 3% above 350. By branch, counted from the lowest at each wavevector, the first 6 carry 10, 15, 10, 8, 10 and 2%, and the other 39 together 46%.", "These are the 8 modes with the largest shares of the heat on this mesh of 507 wavevectors, each with its number of equivalent wavevectors, its frequency, speed and lifetime, and their joint share: branch 2 at q = (1/13, 0, 0), ×6, 30 cm⁻¹, 4.1 km/s, 13 ps, 6.2%; branch 1 at q = (0, 0, 1), a wave that triples the cell, ×2, 28 cm⁻¹, 3.8 km/s, 27 ps, 4.0%; branch 2 at q = (0, 0, 1), a wave that triples the cell, ×2, 28 cm⁻¹, 3.8 km/s, 27 ps, 4.0%; branch 3 at q = (0, 0, 1), a wave that triples the cell, ×2, 45 cm⁻¹, 6.3 km/s, 9.9 ps, 3.9%; branch 5 at q = (1/13, 0, 1), ×6, 75 cm⁻¹, 6.8 km/s, 2.9 ps, 3.1%; branch 3 at q = (1/13, 0, 0), ×6, 49 cm⁻¹, 6.2 km/s, 2.4 ps, 2.5%; branch 1 at q = (1/13, 0, 0), ×6, 26 cm⁻¹, 3.6 km/s, 6.3 ps, 2.2%; branch 5 at q = (0, 1/13, 1), ×6, 68 cm⁻¹, 5.4 km/s, 2.7 ps, 1.9%. The modes nearest Γ also stand for the longer waves that the mesh misses, so their shares, and those of the lowest frequencies, depend on the mesh. The four-phonon rates are sampled at random, so the lifetime and share of a mode that is scattered mostly that way can be far off.", "It would be 18% higher without four-phonon scattering, the same with one isotope of each element, and the same by relaxation times. Tunnelling between modes gives 40% of it, or 1.1 W/(m K), which is left out of the shares of the heat above. Our own correction for the longest sound waves, which phono3py's mesh samples poorly, gives 8% of the conductivity. In grains of 100 nm, whose walls scatter every phonon, it is 2.54 W/(m K), or 92% as much. That includes 1.1 W/(m K) of tunnelling, which was calculated again with the walls' scattering added to the modes' widths. Of the heat in those grains, tunnelling aside, half is carried below 140 cm⁻¹ and nine tenths below 306, and the lowest three branches carry 26%. With tunnelling, the conductivity within such a grain is 2.51 W/(m K) along a, 2.51 along b and 2.61 along c. Tunnelling isn't calculated again for the mean values without four-phonon scattering and with one isotope of each element, but is held at 1.1 W/(m K).", "By the fitted force constants, the lowest optical mode at Γ is 76 cm⁻¹, moving the atoms mostly perpendicular to c, with 45% of its kinetic energy on Mn, 29% on F (12% on F2) and 26% on Ca (25% on Ca1); and the lowest mode of the waves that double the cell, at q = (0, 0, 3/2), is 40 cm⁻¹, moving the atoms mostly perpendicular to c, with 41% of its kinetic energy on F (16% on F4 and 13% on F1), 31% on Mn and 28% on Ca (24% on Ca2). A mode can be low because its atoms are heavy, so these shares needn't show which atom is held most loosely.", "At 300 K its phonons are strongly damped. Heat then also shifts their frequencies, which is left out, and can change the value by a third or more.", "A separate calculation of its harmonic spectrum, by frozen waves, found no imaginary mode at its own wavevectors."]}, "run_times": {"this_property": ["Drawing of randomly displaced supercells: 3 s on 4 vCPUs (AMD EPYC).", "r²SCAN+U single point, 48 runs (spin-polarised): from 19 s (90 atoms, 4 k-points) to 62 s (90 atoms, 12 k-points) on 16 vCPUs (AMD EPYC), summing to 23 min.", "PBEsol+U single point (30 atoms, 36 k-points, spin-polarised): 19 s on 4 vCPUs (AMD EPYC).", "PBEsol+U single point (30 atoms, 100 k-points, spin-polarised): 14 s on 16 vCPUs (AMD EPYC).", "PBEsol+U relaxation (30 atoms, 36 k-points, spin-polarised, 5 steps): 14 s on 16 vCPUs (AMD EPYC).", "PBEsol+U single point with band energies, 2 runs (30 atoms, 100 k-points, spin-polarised): 26 s (bands at 37 k-points) and 33 s (bands at 71 k-points) on 16 vCPUs (AMD EPYC).", "PBEsol+U DFPT permittivity and Born charges with their ground state (30 atoms, 36 k-points, further k-points of its own for the field's response, spin-polarised): 45 s on 16 vCPUs (AMD EPYC).", "phono3py and FourPhonon, phonon Boltzmann transport with three-phonon scattering and randomly sampled four-phonon processes, after a fit of force constants to given forces (15 atoms, 507 three-phonon q-points): 3.6 min on 16 vCPUs (AMD EPYC).", "Together these used 7.8 vCPU-hours."]}}